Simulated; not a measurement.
{"formula": "Sr2Pd5Ag12", "space_group": "R-3m", "property": "orbital make-up of the electronic states", "method": {"name": "r²SCAN, with Löwdin's projections of the states", "program": "our DFT code", "known_error": "In our tests on 61 crystals, our DFT code and VASP agreed within 0.05 eV on a centre and 1 point on a share nine times in ten, but another choice of orbitals often changes a share by 10 to 60% of itself, and typically moves a centre by 0.1 eV, or by 0.3 for an early metal's d and 0.7 for a metal's p."}, "notes": ["Our DFT code projects the states on free atoms' orbitals, made orthogonal by Löwdin's method, and our own script averages over energy, so counts and shares are approximate.", "A shell's centre is the mean energy of the middle 80% of its filled states, over all its element's atoms, and its marks are the means around their 10% and 90% points. Its count includes its share of the bonds, so a formally empty shell has one too.", "Energies are from the Fermi level, and states are counted down to −12 eV. A shell may have gaps between its marks, so its centre is a mean and needn't be a level. Weight in a distant band can pull a mark far out, and the centre too.", "Densities of states are of both spins, and are converged to about 5%, except beside narrow peaks and in dips. Those at the Fermi level are averaged over about 0.1 eV, so beside a steep edge they take in its tail.", "The empty d shell of Sr is projected on for the shares, and not for the counts.", "The d shell of Sr is wide enough to take in part of the neighbours' states, so its weight at the Fermi level can be too high."], "caution": "Some of these results are doubtful; see the notes after them.", "structure": {"cell": {"a": 9.503, "c": 13.925}, "sites": [["Sr", "6c", 0, 0, 0.3253], ["Pd", "6c", 0, 0, 0.0991], ["Pd", "9d", 0.5, 0, 0.5], ["Ag", "18f", 0.2924, 0, 0], ["Ag", "18h", 0.1659, 0.8341, 0.181]], "relaxed_in": "r²SCAN", "starting_structure": "a calculated one from the Alexandria database"}, "values": {"filled_shells": {"Pd 4d": {"electrons_per_atom": 9.5, "centre_eV": -2.29, "lower_mark_eV": -4.6, "upper_mark_eV": -1.1}, "Ag 4d": {"electrons_per_atom": 9.9, "centre_eV": -4.74, "lower_mark_eV": -5.9, "upper_mark_eV": -3.2}}, "states_at_the_fermi_level_per_eV_per_atom": 0.33, "mean_states_per_eV_per_atom_in_ranges_from_the_fermi_level": {"−1.5 to 0 eV": 0.56, "−0.3 to 0 eV": 0.29, "0 to 0.3 eV": 0.33, "0 to 1.5 eV": 0.33}, "shares_at_the_fermi_level_percent": {"Pd 4d": 26, "Sr 4d": 12, "Ag 4d": 8, "the rest": 54}, "states_at_the_fermi_level_per_eV_per_atom_of_its_element": {"Sr 4d": 0.39, "Pd 4d": 0.33, "Ag 4d": 0.042}}, "ground_state": {"method": "r²SCAN", "program": "our DFT code", "energy_above_hull_meV_per_atom": 34, "magnetic_order": "none"}, "notes_on_the_results": {"notes": ["Within 1.5 eV of the Fermi level the density of states, per eV and atom and averaged over about 0.1 eV, is highest (1.16) at the lower end of that range. Within 1.5 eV of the Fermi level it is lowest (0.25) at +0.85 eV.", "The rest of the states lies in shells that aren't named, such as most elements' outer s, or in no orbital, as between the atoms. At the Fermi level it is so large that the named shells are a poor description. Most metals' empty p shells aren't projected on, so their neighbours' counts and shares take in part of that weight."]}, "run_times": {"this_property": ["Our DFT code, r²SCAN single point with density of states, 2 runs (19 atoms, 5×5×5 k-mesh, 10×10×10 k-mesh for the density of states): 61 to 94 s each on 16 vCPUs (Intel Xeon).", "Of these, the runs added for the analysis of the shells (methods run: r²SCAN) used 16 vCPU-minutes.", "Of these, the runs added for the analysis of the Fermi level (methods run: r²SCAN) used 25 vCPU-minutes.", "A calculation may also rest on runs that weren't added for it."]}}